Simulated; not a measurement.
{"material": "Sc₃Si₅ on AlGaN₂(0001)", "family": "contacts to nitride semiconductors", "design": {"semiconductor": "AlGaN2", "face": "(0001)", "contact": "Sc3Si5"}, "name": "Sc₃Si₅ on AlGaN₂(0001)", "semiconductor": "AlGaN2", "semiconductor_face": "(0001)", "contact": "Sc3Si5", "contact_structure": "AlB₂ type with ordered vacancies", "contact_space_group": "P-62m", "spin": "none, so any magnetic order is left out", "terminating_element": null, "segregated_element": null, "method": "Periodic cells of alternating semiconductor and contact, each with two interfaces and its own orientation of the contact, which takes the strain. The learned potential PET-MAD chose each cell's endings and arrangement. Our DFT code then relaxed all but the semiconductor's middle in r²SCAN (PAW, 480 eV). A barrier joins r²SCAN's Fermi level to the bulk's HSE06 band edges through the electrostatic potential in that middle, with spin–orbit coupling in the valence edge. It is the named face's, and the interface energy is the mean of that face's and the opposite one's. The interface energy is against the bulk semiconductor and the strained contact, whose strain energy is the learned potential's, at the chemical potentials given, which are in the middle of any range that is left free, and against the pure element for any added atoms. That with no reservoir has each cell at the potentials that favour it least, of those that the two crystals allow with the difference between the two mixed elements held as given. A relaxation has settled once its forces are under 0.12 eV/Å and the next step promises under 0.03 eV, or once they are under 0.35 eV/Å and two steps have gained under 0.03 eV.", "check_against_measurements": {"summary": "This method failed its comparison with measurements on such contacts. Against published electron barriers of 13 contacts on GaN and AlN, it was 1.16 eV off (root mean square), though studies of n-type and p-type layers differ by more than that among themselves. Within one study, the difference between two contacts was 1.00 eV off, which is worse than the 0.42 eV of predicting none. AlGaN₂, BN, most compounds and interface energies are unchecked. That comparison came before the search was made to favour stoichiometric faces, and a rerun of most of its cases was still worse than predicting none. The calculated gaps of GaN and AlN are 3.15 and 5.61 eV, against a measured 3.43 (Liu et al., MRS Proceedings) and 6.02 (Physical Review B 82, 075208, 2010). So these values are this method's, and aren't known to be a real contact's.", "properties": {}}, "notes": ["across this face the ordered alloy is a stack of pure planes, and each face is tried with only three of its four endings, so which parent compound's layer the contact meets, and a surplus of up to a plane, needn't be a preference", "on this polar face the barrier is rough, as the potential's slope in the semiconductor's middle is followed in a straight line to the face", "every interface is clean and at 0 K; the search lets the outer 3 to 4 Å of each crystal mix, which for a reactive metal can take up most or all of the contact, as that may be only 11 Å thick", "the search is short and can miss the lowest arrangement, and the barriers have no image lowering or band bending", "the k-mesh is shifted to leave out the zone's centre, so states at a band's very edge aren't sampled; a negative barrier means that the Fermi level lies in the band, and its size is rough", "VASP supplied the band edges' small steps from the k-mesh to the true extrema, and the spin–orbit shift", "the two mixed elements' chemical potentials differ as the energies of formation of AlN and GaN do, or as nearly as the contact allows", "in choosing the cells, any more or less N than a stoichiometric face has was priced at whichever end of the semiconductor's range of chemical potentials favours it least", "AlGaN₂ is an ordered crystal, which stands for the alloy with equal parts", "the search could add or remove outer atoms, so the element that meets the contact needn't be the one that usually ends this face"], "caution": "Some of these results are doubtful; see the notes after them.", "electron_barrier_eV": 1.92, "hole_barrier_eV": 2.27, "hse06_band_gap_eV": 4.18, "interface_energy_J_per_m2": -0.39, "interface_energy_with_no_reservoir_J_per_m2": 0.86, "values_are": "means over the cells", "cells_without_a_result": 0, "barrier_standard_error_eV": 0.27, "barrier_standard_error_is": "from the 0.27 eV by which such a contact's cells usually scatter", "chemical_potentials_against_the_elements_eV": {"Al": -2.6, "Ga": -0.65, "N": -0.65, "Sc": -0.86, "Si": -0.51}, "cells": [{"contact_face": "(0001)", "contact_strains_percent": [-0.2, -0.2], "area_angstrom2": 34.3, "formula": "Al16Ga16N35Sc13Si15", "electron_barrier_eV": 1.92, "hole_barrier_eV": 2.27, "interface_energy_J_per_m2": -0.39, "rough_electron_barrier_at_the_opposite_face_eV": 0.71, "k_mesh": [6, 6, 1], "largest_force_eV_per_angstrom": 0.029, "relaxation_settled": true, "thickest_mixed_layer_angstrom": 0.0, "contact_atoms": 28, "contact_atoms_over_3.6_angstrom_from_the_semiconductors": 18, "structure_from_the_learned_potential": {"lattice_angstrom": [[6.291, 0.0, 0.0], [-3.145, 5.448, 0.0], [0.452, -0.019, 35.175]], "species": ["Si", "Si", "Si", "Si", "Si", "Sc", "Sc", "Sc", "N", "N", "N", "N", "Ga", "Ga", "Ga", "Ga", "N", "N", "N", "N", "Al", "Al", "Al", "Al", "N", "N", "N", "N", "Ga", "Ga", "Ga", "Ga", "N", "N", "N", "N", "Al", "Al", "Al", "Al", "N", "N", "N", "N", "Ga", "Ga", "Ga", "Ga", "N", "N", "N", "N", "Al", "Al", "Al", "Al", "N", "N", "N", "N", "Ga", "Ga", "Ga", "Ga", "Al", "N", "N", "N", "N", "Al", "Al", "Al", "N", "N", "N", "Sc", "Sc", "Sc", "Sc", "Si", "Si", "Si", "Si", "Si", "Sc", "Sc", "Sc", "Si", "Si", "Si", "Si", "Si", "Sc", "Sc", "Sc"], "cartesian_positions_angstrom": [[1.577, 2.73, -14.341], [-1.573, 4.547, -14.244], [2.337, 5.014, -14.182], [3.171, 0.927, -14.18], [-0.784, 2.254, -14.182], [0.375, 4.244, -12.344], [3.482, 3.017, -12.338], [0.864, 0.936, -12.34], [1.572, 2.723, -10.772], [0.044, 0.033, -10.558], [0.006, 5.39, -10.554], [4.664, 2.745, -10.554], [-0.05, 1.866, -9.845], [3.126, 1.747, -9.846], [1.641, 4.556, -9.846], [-1.573, 4.54, -9.804], [3.133, 1.806, -7.922], [-0.002, 1.832, -7.922], [1.588, 4.533, -7.922], [-1.573, 4.539, -7.884], [4.708, 2.725, -7.304], [0.006, 0.008, -7.304], [0.004, 5.439, -7.305], [1.573, 2.724, -7.305], [-0.002, 0.006, -5.437], [-1.578, 2.722, -5.438], [3.149, -0.001, -5.438], [1.572, 2.725, -5.438], [1.574, 4.541, -4.745], [3.143, 1.815, -4.745], [-1.573, 4.541, -4.75], [-0.002, 1.819, -4.745], [1.573, 4.54, -2.798], [3.145, 1.816, -2.798], [-1.573, 4.54, -2.798], [0.0, 1.816, -2.798], [0.0, 0.0, -2.226], [-1.573, 2.724, -2.226], [3.145, 0.0, -2.226], [1.573, 2.724, -2.226], [0.0, 0.0, -0.334], [-1.573, 2.724, -0.334], [3.145, 0.0, -0.334], [1.573, 2.724, -0.334], [1.573, 4.54, 0.334], [3.145, 1.816, 0.334], [-1.573, 4.54, 0.334], [0.0, 1.816, 0.334], [1.573, 4.54, 2.3], [3.145, 1.816, 2.3], [-1.573, 4.54, 2.3], [0.0, 1.816, 2.3], [0.0, 0.0, 2.872], [-1.573, 2.724, 2.872], [3.145, 0.0, 2.872], [1.573, 2.724, 2.872], [0.002, 0.0, 4.772], [-1.573, 2.727, 4.78], [3.143, 0.002, 4.769], [1.573, 2.725, 4.772], [1.57, 4.543, 5.417], [3.143, 1.816, 5.423], [-1.571, 4.546, 5.427], [0.004, 1.815, 5.423], [0.011, 5.447, 7.982], [1.564, 4.546, 7.382], [0.006, 1.811, 7.392], [-1.57, 4.546, 7.416], [3.142, 1.813, 7.405], [-1.562, 2.716, 7.939], [1.564, 2.739, 7.968], [-0.018, -0.0, 7.98], [-1.557, 2.71, 9.798], [1.576, 2.781, 9.829], [-3.202, 5.41, 9.846], [3.149, 1.81, 10.594], [-1.536, 4.547, 10.579], [0.012, 1.807, 10.682], [1.587, 4.516, 10.945], [2.737, 0.348, 12.964], [-0.357, 3.202, 13.075], [1.987, 2.63, 13.151], [-2.823, 4.5, 13.098], [5.093, 0.94, 13.126], [1.02, 4.517, 15.063], [0.972, 0.905, 15.114], [4.089, 2.738, 15.136], [2.828, 4.946, 17.078], [2.019, 2.708, 17.027], [3.572, 0.895, 17.06], [-1.113, 4.531, 16.979], [-0.32, 2.279, 17.074], [0.896, 4.423, 18.982], [1.109, 0.881, 18.986], [4.07, 2.833, 18.983]]}, "structure_relaxed_in_r2scan": {"lattice_angstrom": [[6.291, 0.0, 0.0], [-3.145, 5.448, 0.0], [0.381, -0.007, 35.182]], "species": ["Si", "Si", "Si", "Si", "Si", "Sc", "Sc", "Sc", "N", "N", "N", "N", "Ga", "Ga", "Ga", "Ga", "N", "N", "N", "N", "Al", "Al", "Al", "Al", "N", "N", "N", "N", "Ga", "Ga", "Ga", "Ga", "N", "N", "N", "N", "Al", "Al", "Al", "Al", "N", "N", "N", "N", "Ga", "Ga", "Ga", "Ga", "N", "N", "N", "N", "Al", "Al", "Al", "Al", "N", "N", "N", "N", "Ga", "Ga", "Ga", "Ga", "Al", "N", "N", "N", "N", "Al", "Al", "Al", "N", "N", "N", "Sc", "Sc", "Sc", "Sc", "Si", "Si", "Si", "Si", "Si", "Sc", "Sc", "Sc", "Si", "Si", "Si", "Si", "Si", "Sc", "Sc", "Sc"], "cartesian_positions_angstrom": [[1.577, 2.727, -14.318], [-1.568, 4.545, -14.264], [2.354, 4.996, -14.217], [3.152, 0.912, -14.219], [-0.774, 2.273, -14.22], [0.373, 4.257, -12.396], [3.509, 3.0, -12.395], [0.85, 0.918, -12.393], [1.572, 2.724, -10.706], [0.049, 0.046, -10.528], [0.013, 5.383, -10.53], [4.653, 2.744, -10.528], [-0.047, 1.872, -9.859], [3.119, 1.749, -9.86], [1.643, 4.552, -9.86], [-1.573, 4.54, -9.821], [3.131, 1.804, -7.902], [-0.004, 1.834, -7.902], [1.589, 4.534, -7.903], [-1.574, 4.54, -7.866], [4.705, 2.726, -7.315], [0.006, 0.01, -7.315], [0.004, 5.437, -7.315], [1.572, 2.724, -7.312], [-0.001, 0.006, -5.426], [-1.578, 2.721, -5.426], [3.15, -0.002, -5.426], [1.572, 2.724, -5.425], [1.576, 4.541, -4.754], [3.143, 1.813, -4.754], [-1.573, 4.54, -4.759], [-0.003, 1.819, -4.754], [1.573, 4.54, -2.798], [3.145, 1.816, -2.798], [-1.573, 4.54, -2.798], [0.0, 1.816, -2.798], [0.0, 0.0, -2.226], [-1.573, 2.724, -2.226], [3.145, 0.0, -2.226], [1.573, 2.724, -2.226], [0.0, 0.0, -0.334], [-1.573, 2.724, -0.334], [3.145, 0.0, -0.334], [1.573, 2.724, -0.334], [1.573, 4.54, 0.334], [3.145, 1.816, 0.334], [-1.573, 4.54, 0.334], [0.0, 1.816, 0.334], [1.573, 4.54, 2.3], [3.145, 1.816, 2.3], [-1.573, 4.54, 2.3], [0.0, 1.816, 2.3], [0.0, 0.0, 2.872], [-1.573, 2.724, 2.872], [3.145, 0.0, 2.872], [1.573, 2.724, 2.872], [0.005, -0.003, 4.76], [-1.568, 2.725, 4.765], [3.146, -0.0, 4.759], [1.577, 2.724, 4.758], [1.574, 4.541, 5.426], [3.147, 1.814, 5.428], [-1.568, 4.543, 5.437], [0.008, 1.812, 5.43], [0.02, 5.451, 7.991], [1.571, 4.542, 7.374], [0.013, 1.808, 7.376], [-1.565, 4.543, 7.41], [3.15, 1.815, 7.389], [-1.557, 2.711, 7.95], [1.574, 2.734, 7.976], [-0.013, -0.003, 7.986], [-1.533, 2.691, 9.802], [1.587, 2.753, 9.833], [-3.19, 5.41, 9.847], [3.164, 1.815, 10.637], [-1.52, 4.54, 10.554], [0.028, 1.797, 10.73], [1.59, 4.513, 10.933], [2.667, 0.358, 12.991], [-0.429, 3.219, 13.083], [1.928, 2.655, 13.123], [-2.841, 4.53, 13.089], [5.024, 0.943, 13.146], [0.942, 4.511, 15.081], [0.909, 0.932, 15.125], [4.008, 2.742, 15.146], [2.76, 4.948, 17.088], [1.951, 2.719, 17.031], [3.494, 0.905, 17.078], [-1.183, 4.537, 16.984], [-0.386, 2.292, 17.088], [0.816, 4.39, 19.001], [1.08, 0.894, 19.003], [3.975, 2.873, 19.0]]}}], "notes_on_the_results": {"notes": ["in cell 1 the two interfaces together hold much more N than the semiconductor's formula gives, as the search could add and remove atoms; a real contact with less N to draw on could have another barrier", "a negative interface energy may mean that the two crystals gain by reacting, or may come from where a free chemical potential was put in its range. The barrier is that of the arrangements found, and another search could give a different one", "the search could add or remove atoms at the chemical potentials given, as if from a reservoir, and the interface energy includes what that gained; had the two crystals been their only source, with pure elements left over or the alloy's proportions shifted, the same cells would give 0.86 J/m², or less if those elements reacted in turn"]}, "run_times": ["structure search with the learned potential PET-MAD (95 atoms): 546 s on 16 vCPUs (AMD EPYC).", "r²SCAN relaxation in our DFT code (95 atoms): 311 s on 16 vCPUs (Intel Xeon).", "r²SCAN single point in our DFT code (95 atoms): 441 s on 16 vCPUs (Intel Xeon)."]}